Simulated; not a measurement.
{"formula": "Pb3U2Se8", "space_group": "C2/m", "property": "magnetic ground state among collinear orders", "method": {"name": "r²SCAN+rVV10", "program": "dft", "known_error": "On compounds of Ce, Yb and the actinides in our tests, it told rightly whether a magnet has a net moment or is an antiferromagnet in 29 of 41, and gave moments to 30 of 43 that have no magnetic order. Its competing phases and elements may have used any of our builds. Put on one zero, their energies agreed within 0.13 meV per atom in nine of ten, but about one magnetic run in fifty ended in another state."}, "notes": ["The moments are spins alone, and a site's is that within a sphere whose radius is about 0.4 of its atom's shortest bond.", "A label such as Se1 counts that element's sites, in the structure's order.", "The values with spin–orbit coupling rest on a further run, with no atom moved and the spins started along c. All the others leave it out. A small change in an actinide's spin doesn't show that the coupling matters little.", "A partly filled 5f shell has several states in r²SCAN, and a calculation can end in one that is up to 0.1 eV per atom above the lowest, with another gap and another ranking of the magnetic orders.", "The moments on uranium are the spins alone, without the orbital moment, which opposes the spin and is usually as large or larger. The real moments on uranium, and their order, may be quite different, or they may vanish.", "r²SCAN puts the filled 5f levels of uranium too high and the empty ones too low, so the real gap may be much wider than r²SCAN's.", "The ground state's two gaps alone don't show whether spin–orbit coupling has inverted the bands.", "With spin–orbit coupling a gap in r²SCAN+rVV10 is usually too narrow, unless the bands are inverted, so it needn't be nearer the real one than the gap without."], "caution": "Some of these results are doubtful; see the notes after them.", "structure": {"cell": {"a": 14.688, "b": 8.443, "c": 6.855, "beta": 108.26}, "sites": [["Pb", "2a", 0, 0, 0], ["Pb", "4h", 0, 0.2588, 0.5], ["U", "4i", 0.2543, 0, 0.5163], ["Se", "4i", 0.1369, 0, 0.7464], ["Se", "4i", 0.3619, 0, 0.2681], ["Se", "8j", 0.1434, 0.2391, 0.2624]], "relaxed_in": "r²SCAN+rVV10", "starting_structure": "a calculated one from the Alexandria database"}, "values": {"magnetic_order": "antiferromagnetic", "kind_of_order_is_decided_in_this_method": false, "net_moment_μB_per_formula_unit": 0.0, "site_moments_μB": {"U": [1.39, -1.39], "Se1": [0.07, -0.07], "Se2": [0.1, -0.1]}, "with_spin_orbit": {"sizes_of_spin_moments_μB": {"U": 1.25}}, "without_it_on_the_same_k_points": {"sizes_of_spin_moments_μB": {"U": 1.39}}, "list_of_orders": null}, "ground_state": {"method": "r²SCAN+rVV10", "program": "dft", "energy_above_hull_meV_per_atom": 111}, "notes_on_the_results": {"notes": ["The magnetic order is undecided, since the states that were compared may fill their orbitals differently. The values are for the one that ends lowest. Spins are opposed in all of the U–U pairs at 4.23 Å. The spins form alternating (110) layers, 3.7 Å apart.", "This is the lowest state found from 13 collinear starts. With the two compared states relaxed and with the full k-points, this state lies 19.1 meV per U below parallel spins.", "The rougher runs and the final ones disagree, so the differences from parallel spins in the rougher runs aren't couplings of the spins, and the order is in doubt.", "Two rougher runs on one structure, from the same starting spins, ended 31 meV per atom apart, probably in different states of the electrons, so the differences between the crystal's magnetic orders are in doubt."]}}